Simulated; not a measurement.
{"formula": "CaSnO3", "space_group": "Pnma", "property": "point defect", "of": {"defect": "interstitial O"}, "method": {"name": "HSE06 supercell at one k-point, with the atoms held where r²SCAN left them after a search in PBEsol, and corrected for its size", "program": "VASP 6.6.1, with our DFT code for the band gap and the permittivities, and pydefect 0.10.1 for the correction", "known_error": "This sort of defect wasn't checked systematically, but donors' levels deeper than 0.1 eV were 0.3 eV from measured ones on average, and anion vacancies' 0.5 eV."}, "notes": ["Charges from +2 to −2 were calculated, in a supercell of 80 atoms whose images lie 11.0 Å apart. There, at one mean-value k-point, away from Γ, VASP relaxed 16 defect structures with PBEsol, and then, with r²SCAN, the best at each charge that the defect held. A relaxation stops, often at its first step in the second functional, once it is predicted to gain under 4 meV more in the first or 8 meV in the second, and that gain is counted. One that runs out of steps may have up to 50 meV left. The size correction (after Kumagai and Oba) uses a static permittivity of 14 to 21 by axis.", "Only its likeliest places were calculated, so a lower one may have been missed. Only the nearest neighbours are listed, so longer bonds may be left out.", "The remaining notes are on the crystal's structure and ground state.", "The gap in r²SCAN is typically 20 to 30% too narrow, by our tests."], "caution": "Some of these results are doubtful; see the notes after them.", "structure": {"cell": {"a": 5.684, "b": 7.894, "c": 5.513}, "sites": [["Ca", "4c", 0.0533, 0.25, 0.4859], ["Sn", "4a", 0, 0, 0], ["O", "4c", 0.4614, 0.25, 0.6036], ["O", "8d", 0.2013, 0.5543, 0.6979]], "relaxed_in": "r²SCAN", "starting_structure": "a measured one from the Crystallography Open Database"}, "values": {"host_band_gap_eV": 4.19, "stable_charges": [2, 0, -2], "transition_levels": [{"charges": "+2/0", "above_valence_band_eV": 1.05, "below_conduction_band_eV": 3.14}, {"charges": "0/-2", "above_valence_band_eV": 3.45, "below_conduction_band_eV": 0.74}]}, "ground_state": {"method": "r²SCAN", "program": "our DFT code", "energy_above_hull_meV_per_atom": 0, "magnetic_order": "none"}, "notes_on_the_results": {"notes": ["VASP then ran HSE06 on five of the defect's structures and on the perfect cell, with the atoms held. Those are the states that were stable in r²SCAN or might become so, and the hybrid hasn't tested any other charge. The valence-band top is the perfect cell's highest level, moved by r²SCAN's step from its k-point to the true top, and the gap of 4.2 eV is HSE06's by our DFT code. These values leave out spin–orbit coupling, which hardly changes the ground state's gap.", "As the Fermi level rises through the gap, the defect's charge goes from +2 to 0, then −2. (+2/0) lies 1.05 eV above the valence-band top and 3.14 eV below the conduction-band bottom. It takes more than one electron at once (negative U), and there the charge +1 lies 0.11 eV higher. (0/−2) lies 3.45 eV above the valence-band top and 0.74 eV below the conduction-band bottom. It takes more than one electron at once (negative U), and there the charge −1 lies 0.29 eV higher.", "Counting from the valence-band top, the study from r²SCAN's energies, in the same gap, has (+2/+1) at 0.75 eV; (+1/0) at 1.19 eV; (0/−2) at 3.34 eV.", "At a charge of −2, it has 2 Sn at 2.09 Å, 2 Ca at 2.21 to 2.25 Å and 3 O at 2.36 Å, and one O atom has moved 0.8 Å away from it. At a charge of 0, it has 1 O at 1.47 Å. At a charge of +2, it has 2 O at 1.45 Å.", "At a charge of +1, HSE06 leaves a force of 2.3 eV/Å, net of any in the perfect cell, on an atom of a localised state that misses being stable by 0.11 eV, so that state might gain up to some tenths of an eV by relaxing.", "HSE06 often makes so wide a gap too narrow, by a few tenths of an eV or, in the widest, by over 2 eV, so levels may lie further from one edge or both than is given, and one just inside the true gap may be missed."]}, "run_times": {"this_property": ["Our DFT code, r²SCAN single point (20 atoms, 36 k-points): 11 s on 4 vCPUs (AMD EPYC).", "Our DFT code, HSE06 single point with band energies (20 atoms, 24 k-points, bands at 3 k-points): 56 s on 16 vCPUs (AMD EPYC).", "Our DFT code, r²SCAN single point with band energies (20 atoms, 90 k-points, bands at 4 k-points): 15 s on 4 vCPUs (AMD EPYC).", "Our DFT code, r²SCAN DFPT Γ-point phonons, permittivity and Born charges with their ground state (20 atoms, 36 k-points, further k-points of its own for the field's response): 36 s on 16 vCPUs (AMD EPYC).", "pydefect, finite-size charge corrections, 19 runs: 1 to 3 s each on 4 vCPUs (AMD EPYC), summing to 38 s.", "Its runs, timed or not, include those on the perfect crystal, and the semilocal search for the defect's structures."]}}